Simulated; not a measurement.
{"formula": "CdS", "space_group": "P6_3mc", "property": "point defect", "of": {"defect": "interstitial H"}, "method": {"name": "r²SCAN+rVV10 supercell at one k-point, searched from several starting structures in PBEsol, corrected for its size, and set against HSE06's band edges", "program": "VASP 6.6.1, with our DFT code for the band edges and the permittivity, and pydefect 0.10.1 for the correction", "known_error": "Hydrogen's levels were 0.07 eV from measured ones on average in eight semiconductors; formation energies were 0.5 eV off for Schottky and Frenkel pairs, nearly all in halides, and a like calculation of neutral oxygen vacancies was 0.8 eV off."}, "notes": ["Charges from +1 to −1 were calculated, in a supercell of 84 atoms whose images lie 11.0 Å apart. There, at one mean-value k-point, away from Γ, VASP relaxed twelve defect structures with PBEsol, and then, with r²SCAN+rVV10, the best at each charge that the defect held. A relaxation stops, often at its first step in the second functional, once it is predicted to gain under 4 meV more in the first or 8 meV in the second, and that gain is counted. One that runs out of steps may have up to 50 meV left. The size correction (after Kumagai and Oba) uses a static permittivity of 8.8 to 8.9 by axis.", "H₂ is taken as no richer than at 1000 K and 1 bar, and all else is at 0 K. Steam and hydrogen's other gaseous compounds are counted only as solids at 0 K, so in a crystal that hydrogen reduces easily the true formation energy is higher.", "Only its likeliest places were calculated, so a lower one may have been missed. Only the nearest neighbours are listed, so longer bonds may be left out.", "The remaining notes are on the crystal's structure and ground state.", "A crystal with this formula and space group has been made, but this one began from another, predicted structure, and needn't have the same arrangement of atoms.", "The gap in r²SCAN+rVV10 is typically 20 to 30% too narrow, by our tests."], "structure": {"cell": {"a": 4.139, "c": 20.245}, "sites": [["Cd", "2a", 0, 0, 0], ["Cd", "2b", "1/3", "2/3", 0.1665], ["Cd", "2b", "1/3", "2/3", 0.8332], ["S", "2a", 0, 0, 0.1252], ["S", "2b", "1/3", "2/3", 0.2917], ["S", "2b", "1/3", "2/3", 0.9584]], "relaxed_in": "r²SCAN+rVV10", "starting_structure": "a calculated one from the Alexandria database"}, "values": {"host_band_gap_eV": 2.17, "stable_charges": [1, -1], "transition_levels": [{"charges": "+1/-1", "above_valence_band_eV": 1.94, "below_conduction_band_eV": 0.23}], "formation_energy_with_fermi_level_at_valence_band_top_eV": {"+1": 0.19, "-1": 4.08}, "formation_energy_with_fermi_level_in_mid_gap_eV": 1.28, "growth_for_these_energies": {"favours_the_defect": "most", "chemical_potentials_from_elements_at_0_K_eV": {"H": -0.71}, "in_equilibrium_with": ["H₂ gas at 1000 K and 1 bar"]}}, "ground_state": {"method": "r²SCAN+rVV10", "program": "our DFT code", "energy_above_hull_meV_per_atom": 0, "magnetic_order": "none"}, "notes_on_the_results": {"notes": ["Aligned by the mean electrostatic potential, HSE06's valence-band top lies 0.37 eV below r²SCAN+rVV10's, and its conduction-band bottom 0.26 eV above r²SCAN+rVV10's, whose gap is 1.53 eV with the supercell's settings. Unless it is said below, a deep level stays put while those edges move, so its depth changes by that edge's shift.", "The level (+1/−1) takes more than one electron at once (negative U), and there the charge 0 lies 0.20 eV higher by a hydrogen-like estimate.", "At a charge of +1, it has 1 S at 1.31 Å, and one Cd atom has moved 0.8 Å away from it. At a charge of −1, it has 4 Cd at 2.15 to 2.28 Å."]}, "run_times": {"this_property": ["Our DFT code, r²SCAN single point, 2 runs (12 atoms): 14 s (72 k-points) and 17 s (162 k-points) on 4 vCPUs (Intel Xeon).", "Our DFT code, r²SCAN single point with band energies, 2 runs (12 atoms, 72 k-points): 14 s (bands at 3 k-points) and 25 s (bands at 32 k-points) on 4 vCPUs (Intel Xeon).", "Our DFT code, HSE06 single point (12 atoms, 72 k-points): 48 s on 16 vCPUs (AMD EPYC).", "Our DFT code, r²SCAN single point with band energies (12 atoms, 98 k-points, bands at 4 k-points): 17 s on 4 vCPUs (AMD EPYC).", "Our DFT code, r²SCAN DFPT Γ-point phonons, permittivity and Born charges with their ground state (12 atoms, 98 k-points, 200-point k-mesh for the density and further k-points of its own for the field's response): 59 s on 16 vCPUs (AMD EPYC).", "pydefect, finite-size charge corrections, 15 runs: 2 to 5 s each on 4 vCPUs (AMD EPYC), summing to 35 s.", "Its runs, timed or not, include those on the perfect crystal, and any on an element, but not those behind its hull of competing phases."]}}